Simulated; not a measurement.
{"formula": "LaYPd6", "space_group": "P4/mmm", "property": "electric field gradients and quadrupole couplings", "method": {"name": "r²SCAN", "program": "dft", "known_error": "In our tests on 74 crystals, 83 quadrupole couplings of various elements lay typically 10% from the measured ones, and within 25% four times in five, though small ones can be far off."}, "caution": "Some of these results are doubtful; see the notes after them.", "values": {"sites": null}, "structure": {"cell": {"a": 4.155, "c": 8.27}, "sites": [["La", "1a", 0, 0, 0], ["Y", "1b", 0, 0, 0.5], ["Pd", "1c", 0.5, 0.5, 0], ["Pd", "1d", 0.5, 0.5, 0.5], ["Pd", "4i", 0, 0.5, 0.257]], "relaxed_in": "r²SCAN", "starting_structure": "a calculated one from the Alexandria database"}, "ground_state": {"method": "r²SCAN", "program": "dft", "energy_above_hull_meV_per_atom": 1, "magnetic_order": "none"}, "notes_on_the_results": {"notes": ["The gradients are for atoms at rest. Vzz is the tensor's principal value of largest size, in 10²¹ V/m², and η its asymmetry. C_Q is the size of eQVzz/h, for ¹³⁹La, which has spin 7/2 and Q = +206 mb (Stone, IAEA, INDC(NDS)-0833, 2021). A site's number counts its element's sites in the structure's order. None is given as a value, since a gradient at La didn't settle.", "The gradient at La didn't settle, since its Vzz of about −1.00 changes by 0.34 on a coarser mesh of k-points.", "Vzz at other sites: Y +0.12, Pd1 −13.9, Pd2 −9.24, Pd3 −11.9. Vzz at Y is unsure, since it changes much with the k-points.", "At another element's site that isn't called unsure, a coarser mesh of k-points may change the gradient by up to a quarter, or by 0.04 × 10²¹ V/m² where it is small."]}, "run_times": {"this_property": ["r²SCAN single point with electric field gradients (8 atoms, 2,744 k-points): 12 s on 16 vCPUs (AMD EPYC).", "r²SCAN single point with electric field gradients (8 atoms, 1,280 k-points): 26 s on 4 vCPUs (AMD EPYC).", "Together these used 4.9 vCPU-minutes."]}}